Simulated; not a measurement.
{"formula": "FeNi9Al2", "space_group": "P4/mmm", "property": "magnetic moments under pressure", "method": {"name": "r²SCAN, from cells of slightly less and more volume with the shape and atoms relaxed, at 0 K", "program": "dft", "known_error": "In our tests of r²SCAN on three strongly magnetic metals, the net moment's fall with pressure was within 12% of the measured one in two of them, but three times too small in YFe₂, and in 29 crystals whose d ln m/d ln V was 1 or more, another meta-GGA found no magnetic order in half, and typically differed by a factor of two in the rest."}, "notes": ["The remaining notes are on the crystal's structure and ground state.", "r²SCAN can give a metal moments that are too large, or that the real one lacks, and can choose the wrong order."], "values": {"log_moment_slope_with_log_volume": 0.66, "hydrostatic_bulk_modulus_GPa": 204}, "structure": {"cell": {"a": 3.526, "c": 10.548}, "sites": [["Fe", "1a", 0, 0, 0], ["Ni", "1c", 0.5, 0.5, 0], ["Ni", "2e", 0, 0.5, 0.5], ["Ni", "2h", 0.5, 0.5, 0.3331], ["Ni", "4i", 0, 0.5, 0.1642], ["Al", "2g", 0, 0, 0.3335]], "relaxed_in": "r²SCAN", "starting_structure": "a guess, made by putting other elements into a known structure and scaling its cell"}, "ground_state": {"method": "r²SCAN", "program": "dft", "energy_above_hull_meV_per_atom": 0, "magnetic_order": "ferromagnetic"}, "notes_on_the_results": {"notes": ["With 2% less and more volume (steps of 0.02 in ln V), and the shape and atoms relaxed, in the same magnetic order, the pressure changes by +4.28 and −3.90 GPa, which is a bulk modulus of 204 GPa. Each 1% of volume changes a by 0.34% and c by 0.32%.", "The integral of the spin density's size, which is 0.76 μB per atom, changes by −1.34% when squeezed and by +1.30% when stretched, so d ln m/d ln V is 0.66. The net moment changes by −0.071 and +0.067 μB per formula unit."]}, "run_times": {"this_property": ["r²SCAN relaxation in a fixed cell, 7 runs (12 atoms, 726 k-points, spin-polarised): from 19 s (1 step) to 42 s (3 steps) on 16 vCPUs (Intel Xeon), summing to 3.9 min."]}}